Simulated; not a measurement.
{"formula": "K2PbCdF6", "space_group": "P2_1/c", "property": "Bader charges", "method": {"name": "r²SCAN, with Bader's analysis of the density", "program": "our DFT code", "known_error": "In our tests on over 100 crystals, our DFT code's and VASP's mean charges of an element differed by 0.01 e in the median, and by about 0.3 e at most, in perchlorates, where our DFT code's match a calculation with all the electrons."}, "notes": ["A Bader charge is not an oxidation state: in a salt it's usually smaller, and in an alloy it also counts how the atoms share the space.", "Our own script averages the atoms' charges, and gives any maximum of the density on a bond between two like atoms of a non-metal or metalloid to those atoms.", "The values leave out spin–orbit coupling.", "The remaining notes are on the crystal's structure and ground state.", "Without spin–orbit coupling, the gap in r²SCAN of a halide of Tl or Pb is typically about 10% too narrow.", "With spin–orbit coupling a gap in r²SCAN is usually too narrow, so it needn't be nearer the real one than the gap without."], "structure": {"cell": {"a": 6.228, "b": 6.441, "c": 10.786, "beta": 124.75}, "sites": [["K", "4e", 0.2685, 0.0541, 0.7509], ["Pb", "2a", 0, 0, 0], ["Cd", "2d", 0.5, 0, 0.5], ["F", "4e", 0.1546, 0.0453, 0.2625], ["F", "4e", 0.271, 0.6957, 0.0562], ["F", "4e", 0.3691, 0.2163, 0.0598]], "relaxed_in": "r²SCAN", "starting_structure": "a calculated one from the Alexandria database"}, "values": {"mean_charges_e": {"K": 0.89, "Pb": 1.59, "Cd": 1.49, "F": -0.81}, "mean_basin_volumes_Å3": {"K": 19.8, "Pb": 21.7, "Cd": 14.5, "F": 17.0}}, "ground_state": {"method": "r²SCAN", "program": "our DFT code", "energy_above_hull_meV_per_atom": 17, "magnetic_order": "none"}, "run_times": {"this_property": ["Our DFT code, r²SCAN single point with Bader charges (20 atoms, 120 k-points): 13 s on 16 vCPUs (Intel Xeon)."]}}